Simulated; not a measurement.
{"formula": "Ce2Br5F2", "space_group": "Cmmm", "property": "magnetic ground state among collinear orders", "method": {"name": "r²SCAN+U (U = 1 eV on Ce)", "program": "dft", "known_error": "On oxides and halides of Ce and uranium we have tested it on only two measured magnets, which are too few to give its error."}, "notes": ["The moments are spins alone, and a site's is that within a sphere whose radius is about 0.4 of its atom's shortest bond.", "A label such as Br1 counts that element's sites, in the structure's order.", "The polarisation is averaged over about 0.1 eV."], "caution": "Some of these results are doubtful; see the notes after them.", "structure": {"cell": {"a": 9.031, "b": 14.811, "c": 4.509}, "sites": [["Ce", "4i", 0, 0.1992, 0], ["Br", "2a", 0, 0, 0], ["Br", "8p", 0.189, 0.3604, 0], ["F", "4j", 0, 0.1985, 0.5]], "relaxed_in": "r²SCAN+U (U = 1 eV on Ce)", "starting_structure": "a calculated one, made by putting other elements into a structure from the Materials Project or the Crystallography Open Database and relaxing it with the learned potential PET-OMat"}, "values": {"magnetic_order": "ferromagnetic", "kind_of_order_is_decided_in_this_method": false, "net_moment_μB_per_formula_unit": 1.0, "magnetisation_T": 0.039, "site_moments_μB": {"Ce": 0.55, "Br1": -0.03, "Br2": -0.03}, "spin_polarisation_at_fermi_level_percent": 95, "list_of_orders": [{"order": "spins opposed in all of the Ce–Ce pairs at 4.51 Å, half at 4.76 Å and none at 5.90 Å", "energy_meV_per_magnetic_atom": -0.3}, {"order": "spins opposed in all of the Ce–Ce pairs at 4.51 Å, none at 4.76 Å and none at 5.90 Å", "energy_meV_per_magnetic_atom": -0.2}, {"order": "parallel spins", "energy_meV_per_magnetic_atom": 0}, {"order": "spins opposed in all of the Ce–Ce pairs at 4.51 Å, none at 4.76 Å and all at 5.90 Å", "energy_meV_per_magnetic_atom": 0.3}]}, "ground_state": {"method": "r²SCAN+U", "program": "dft", "energy_above_hull_meV_per_atom": 88}, "notes_on_the_results": {"notes": ["By their coarse meshes of k-points, the list's energies can be several meV off.", "The magnetic order is undecided, since the lowest states are too close to rank with confidence. One of them has opposed spins and no net moment, and the values are for another. The pairs that Br or F bridges at over 140° are Ce–F–Ce at 4.51 Å (179°); and Ce–Br–Ce at 5.90 Å (180°).", "No state is clearly lower than this one, of those found from 14 collinear starts. The list's distances and energies, per Ce, are from rougher runs with fewer k-points, on the structure relaxed from parallel spins. With the full k-points, and relaxed only where that promised a gain, the best other state lies 0.2 meV per Ce lower. That is so slight that parallel spins are shown by convention. The list leaves out further states, from +0.5 up.", "The electrons with a U may settle in several states, and this is the lowest that a search found in this cell. The orbitals with a U have less symmetry than the starting structure, and the atoms were free to follow. The moment on Ce is the spin alone, without the orbital moment, which opposes the spin and is usually larger. A run that starts from free atoms' orbitals, with high parallel spins, ends instead in another metallic state. That lies 14 meV per atom above the lowest state that a search of the orbitals finds, with both on a starting guess that a learned potential had relaxed and DFT hadn't.", "The minority spin has a gap of 1.71 eV, with the Fermi level within 0.05 eV of its lower edge.", "The crystal comes out as a metal with its U, which suits insulators: a U favours moments, and an order of charges or orbitals that would open a gap can be missed."]}}